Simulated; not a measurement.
{"formula": "ScAlB4", "space_group": "Pbam", "property": "plasma frequency and Fermi velocity", "method": {"name": "r²SCAN", "program": "The DFT code and BoltzTraP2 26.3.1", "known_error": "In our tests on 28 metals, its plasma frequencies missed the measured ones by 13% in the median and were mostly too high, most of all in the magnets Fe and FeSn, at 1.7 and 2.6 times the measured."}, "notes": ["BoltzTraP2 interpolated the bands from 7344 irreducible k-points. The sums over the Fermi surface are at 300 K, without spin–orbit coupling. The plasma frequency is Drude's, unscreened. All electrons are taken to have one mean free path λ, which isn't calculated. Correlations that make electrons heavier are left out."], "structure": {"cell": {"a": 5.827, "b": 11.287, "c": 3.407}, "sites": [["Sc", "4g", 0.1323, 0.1502, 0], ["Al", "4g", 0.1396, 0.4098, 0], ["B", "4h", 0.0232, 0.6948, 0.5], ["B", "4h", 0.1163, 0.5487, 0.5], ["B", "4h", 0.1309, 0.9694, 0.5], ["B", "4h", 0.2056, 0.8126, 0.5]], "relaxed_in": "r²SCAN", "starting_structure": "a calculated one from the Open Quantum Materials Database"}, "values": {"plasma_frequency_eV": 4.06, "rms_fermi_velocity_1e5_m_per_s": 6.33, "resistivity_times_mean_free_path_1e-16_ohm_m2": 19.9, "lowest_plasma_frequency_eV": 3.02, "highest_plasma_frequency_eV": 5.39, "resistivity_times_mean_free_path_along_best_axis_1e-16_ohm_m2": 12.1, "resistivity_times_mean_free_path_along_worst_axis_1e-16_ohm_m2": 32.4}, "ground_state": {"method": "r²SCAN", "program": "dft", "energy_above_hull_meV_per_atom": 0, "magnetic_order": "none"}, "notes_on_the_results": {"notes": ["The plasma frequency is 5.39 eV along c, 3.36 along a and 3.02 along b, with a root mean square of 4.06. On their own k-mesh, these sums have 0.15 states per eV and atom at the Fermi level.", "The resistivity times λ is 12.1 × 10⁻¹⁶ Ω m² along c, 26.8 along a and 32.4 along b, with a harmonic mean of 19.9."]}, "run_times": {"this_property": ["r²SCAN single point with band energies, 16 runs (24 atoms, 216 k-points): from 9 s (bands at 70 k-points) to 43 s (bands at 1,468 k-points) on 16 vCPUs (AMD EPYC), summing to 6.8 min.", "BoltzTraP2, band interpolation and Boltzmann transport, 5 runs (24 atoms, 6 bands): from 4 s (70 irreducible k-points) to 67 s (2,856 irreducible k-points) on 4 vCPUs (AMD EPYC), summing to 93 s.", "BoltzTraP2, band interpolation and Boltzmann transport (24 atoms, 6 bands, 7,344 irreducible k-points): 3.7 min on 32 vCPUs (AMD EPYC).", "Together these used 3.9 vCPU-hours."]}}